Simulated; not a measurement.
{"formula": "BaCa3(CO3)4", "space_group": "R32", "property": "spin–orbit splittings at the band edges", "method": {"name": "r²SCAN with spin–orbit coupling", "program": "dft", "known_error": "In our tests on 11 semiconductors with no atom heavier than tellurium, r²SCAN's split-off energies were typically 5% under the measured ones (in Carrier and Wei, arXiv:cond-mat/0403409), while its gaps are usually too narrow, and its spin splittings have had only one test against measurement (Sakano et al., arXiv:1205.3005)."}, "notes": ["The bands, and so the gap, were made self-consistent with spin–orbit coupling, with no atom moved.", "Coordinates of k are in the reciprocal axes of the conventional cell.", "The remaining notes are on the crystal's structure and ground state.", "The gap in r²SCAN is typically 20 to 30% too narrow, by our tests."], "values": {"r²SCAN_gap_without_the_coupling_eV": 5.41, "r²SCAN_gap_with_the_coupling_eV": 5.41, "valence_top_at": "Γ", "conduction_bottom_at": "near k = (0, 0, 0.62)", "valence_spin_splitting_meV": 0, "valence_spin_splitting_coefficient_α_eV_Å": "under 0.05", "conduction_spin_splitting_meV": 0}, "structure": {"cell": {"a": 10.248, "c": 8.893}, "sites": [["Ba", "3a", 0, 0, 0], ["Ca", "9d", 0.5388, 0, 0], ["C", "3b", 0, 0, 0.5], ["C", "9e", 0.4599, 0, 0.5], ["O", "9e", 0.5864, 0, 0.5], ["O", "9e", 0.8742, 0, 0.5], ["O", "18f", 0.003, 0.2089, 0.8165]], "relaxed_in": "r²SCAN", "starting_structure": "a calculated one from the Alexandria database"}, "ground_state": {"method": "r²SCAN", "program": "dft", "energy_above_hull_meV_per_atom": 21, "magnetic_order": "none"}, "notes_on_the_results": {"notes": ["Without the coupling, neither edge is a threefold level that lies clear of the other bands, so no split-off energy is given.", "Spins at the valence edge: the band's two branches lie within 1 meV of each other. Near Γ they have no splitting that is linear in k, or one with a coefficient under 0.05 eV Å. The fit gives about 0.007, which is too small to be resolved here.", "Spins at the conduction edge: the band's two branches lie within 1 meV of each other. The edge is a valley away from the k-points at which time reversal makes them meet, so it has no linear coefficient."]}, "run_times": {"this_property": ["r²SCAN+SOC single point with band energies (20 atoms, 54 k-points, with a search for the band edges over many further k-points): 51 s on 16 vCPUs (AMD EPYC)."]}}